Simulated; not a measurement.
{"formula": "Y2CuInS4", "space_group": "Cmcm", "property": "refractive index and optical absorption", "method": {"name": "r²SCAN by independent particles, moved to HSE06's gap, without excitons, local fields, phonons or spin–orbit coupling", "program": "dft", "known_error": "In our tests on 54 crystals with direct gaps over 1.2 eV, it missed the refractive index measured below the gap by 3% on average, while Abbe numbers were about a quarter too high, and absorption near the edge was often only half the measured."}, "notes": ["The onsets share the error of HSE06's gap. In our tests on 80 compounds of Cu or Ag, HSE06 missed the measured gap by 0.35 eV on average, and was usually too narrow.", "Coordinates of k are in the reciprocal axes of the conventional cell.", "The remaining notes are on the crystal's structure and ground state.", "r²SCAN puts Cu's and Ag's filled d levels too high, so such a compound's gap is typically 0.6 to 1.1 eV too narrow, and can close."], "caution": "Some of these results are doubtful; see the notes after them.", "values": {"refractive_index_at_long_wavelengths": 2.68, "electronic_permittivity": 7.2, "refractive_index_at_589_nm": 2.88, "refractive_index_at_589_nm_by_polarisation": {"along a": 2.94, "along b": 2.81, "along c": 2.91}, "birefringence_at_long_wavelengths": 0.016, "birefringence_at_589_nm": 0.125, "abbe_number": null, "onset_of_direct_absorption_at_1_per_μm_eV": 1.84, "onset_above_band_gap_eV": 0.49, "onset_of_direct_absorption_at_10_per_μm_eV": 3.27, "direct_absorption_at_589_nm_per_μm": 2.5, "efficiency_of_an_ideal_solar_cell_0.5_μm_thick_by_direct_absorption_percent": 15.9}, "structure": {"cell": {"a": 3.938, "b": 13.496, "c": 13.704}, "sites": [["Y", "8f", 0, 0.3655, 0.0621], ["Cu", "4c", 0, 0.8344, 0.25], ["In", "4c", 0, 0.1043, 0.25], ["S", "4a", 0, 0, 0], ["S", "4c", 0, 0.4297, 0.25], ["S", "8f", 0, 0.2631, 0.6112]], "relaxed_in": "r²SCAN", "starting_structure": "a calculated one from the Alexandria database"}, "ground_state": {"method": "r²SCAN", "program": "dft", "energy_above_hull_meV_per_atom": 50, "magnetic_order": "none"}, "notes_on_the_results": {"notes": ["Every transition is moved up by 0.54 eV, which makes the least direct gap 1.80 eV, as in HSE06. The band gap in HSE06 is 1.35 eV, and without phonons nothing is absorbed between the two.", "The transition across r²SCAN's least direct gap, at a point near k = (0, 0.75, 0), is weak: its Kane energy 2|p|²/m is 0.06 eV, as a mean over polarisations (0.00 along a, 0.00 along b and 0.17 along c). The first transition at that point whose mean Kane energy is 1 eV or more lies 1.96 eV higher.", "Some polarisation reaches 1 per μm at 1.83 eV, and at 2.42 eV all of them do, a spread of 0.59 eV. By axis, it is first reached at 2.42 eV along a, 1.83 eV along b and 1.84 eV along c.", "Up to 9 eV, the mean ε₂, smoothed, has peaks of 0.69 at 2.0 eV, 10 at 4.2 eV and 11 at 5.0 eV.", "Light of 589 nm lies above the direct gap, so the index there is the real part of a complex one, which we haven't tested and which can change fast with the wavelength. The mean index rises by 0.0617 from 656 to 486 nm, for an Abbe number of 30.5, which doesn't count, since the crystal absorbs at or near those wavelengths.", "Sunlight (AM1.5G) offers 34.6 mA/cm² above the band gap of 1.35 eV, of which a film 500 nm thick on a mirror, with no reflection at its front, absorbs 16.7 by direct transitions. With only the radiative loss of a perfect absorber with that gap, a film's efficiency would be 15.9%. With so indirect a gap a real film also absorbs with a phonon's help, as silicon does, and could be far more efficient."]}, "run_times": {"this_property": ["HSE06 single point with band energies (16 atoms, 40 k-points, bands at 3 k-points): 41 s on 16 vCPUs (AMD EPYC).", "r²SCAN single point with independent-particle optics, 2 runs (16 atoms, 96 k-points): 53 s (1 k-point for the optics, 44 empty bands) and 10 min (88 empty bands) on 4 vCPUs (AMD EPYC).", "Together these used 55 vCPU-minutes."]}}